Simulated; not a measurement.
{"formula": "Sr3Ga2N4", "space_group": "C2/c", "property": "relaxed structure and formation energy", "method": {"name": "r²SCAN", "program": "dft", "known_error": "On compounds other than oxides and halides in our tests, it missed measured formation enthalpies by 0.06 eV per atom and volumes by 1.6% on average. Its competing phases and elements may have used any of our builds. Put on one zero, their energies agreed within 0.13 meV per atom in nine of ten, but about one magnetic run in fifty ended in another state."}, "notes": ["A learned potential took the relaxation's first steps, and DFT finished it. No distortion of lower symmetry was looked for, except any that an order of spins or orbitals brings, so the crystal may be unstable against one.", "The hull is built from a list of measured and predicted phases of these elements, in the same method. Most of those were relaxed by a learned potential and then loosely by DFT, which in a few left the potential's cell as it was.", "A label such as Sr1 counts that element's sites, in the structure's order.", "The formation energy is relative to fcc Sr (ferromagnetic in r²SCAN, unlike the real metal; the moments lower that metal by about 8 meV per Sr atom), α-Ga and N₂ molecules.", "The gap in r²SCAN is typically 20 to 30% too narrow, by our tests."], "values": {"formation_energy_eV_per_atom": -0.78, "energy_above_hull_meV_per_atom": 12, "cohesive_energy_eV_per_atom": 4.14, "band_gap_eV": 2.15, "gap_is_direct": true, "least_direct_gap_eV": 2.15, "density_g_per_cm3": 5.4, "volume_Å3_per_atom": 15.65, "magnetic_order": "none", "dimensions_of_bonding": 3, "is_polar": false, "nearest_neighbours_Å": {"Ga–N": 1.98, "Sr–N": 2.58}, "neighbours": {"Sr1": "6 N (2 at 2.61, 2 at 2.64 and 2 at 2.72 Å) [SrN₆ octahedron, angles 74 to 108°]", "Sr2": "6 N at 2.58 to 3.13 Å and 2 Ga at 2.95 and 3.10 Å [SrN₆ octahedron, uneven bonds, angles 70 to 112°; 1 more N at 3.59 Å]", "Ga": "4 N at 1.98 to 2.05 Å and 1 Ga at 2.66 Å [GaN₄ tetrahedron, angles 98 to 117°]", "N1": "2 Ga at 2.01 and 2.05 Å (82° apart) and 5 Sr at 2.69 to 3.13 Å", "N2": "2 Ga at 1.98 and 1.99 Å (126° apart) and 4 Sr at 2.58 to 2.64 Å"}, "shortest_distances_of_other_pairs_Å": {"Sr–Sr": 3.15}, "lowest_mixture_of_other_formulas": [{"formula": "Sr3Ga3N5", "space_group": "P-1", "share_of_atoms": 0.611, "formation_energy_eV_per_atom": -0.768, "structure_is_from": "the Materials Project"}, {"formula": "Sr3GaN3", "space_group": "P6_3/m", "share_of_atoms": 0.389, "formation_energy_eV_per_atom": -0.805, "structure_is_from": "the Materials Project"}], "energy_above_that_mixture_meV_per_atom": 3}, "measured": ["Measured on Sr3Ga2N4 (orthorhombic): density 5.204 g/cm³ (calculated from X-ray cell).", "Measured on Sr3Ga2N4 (orthorhombic, Pnna): density 5.204 g/cm³ (X-ray density)."], "structure": {"cell": {"a": 11.239, "b": 8.712, "c": 5.76, "beta": 92.54}, "sites": [["Sr", "4e", 0, 0.1023, 0.25], ["Sr", "8f", 0.121, 0.3637, 0.5571], ["Ga", "8f", 0.2055, 0.1184, 0.9175], ["N", "8f", 0.1245, 0.3171, 0.0195], ["N", "8f", 0.1652, 0.073, 0.5866]], "relaxed_in": "r²SCAN", "before_relaxation": {"source": "a calculated one from the Alexandria database", "space_group": "C2/c", "cell": {"a": 11.323, "b": 8.799, "c": 5.819, "beta": 92.4}, "sites": [["Sr", "4e", 0, 0.1016, 0.25], ["Sr", "8f", 0.1213, 0.3638, 0.5585], ["Ga", "8f", 0.2055, 0.1185, 0.9168], ["N", "8f", 0.1239, 0.3176, 0.0184], ["N", "8f", 0.1645, 0.0741, 0.5847]]}}, "notes_on_the_results": {"notes": ["Through its 6 N, Sr1 shares faces with 2 Sr, edges with 2 Sr and 4 Ga, and corners with 10 Sr (Sr–N–Sr 112 to 155°) and 4 Ga. Through its 6 N, Sr2 shares a face with 1 Sr, edges with 6 Sr and 3 Ga, and corners with 7 Sr (Sr–N–Sr 112 to 164°) and 6 Ga. Through its 4 N, Ga shares edges with 5 Sr and 1 Ga, and corners with 8 Sr and 2 Ga (Ga–N–Ga 126°).", "The crystal lies 12 meV per atom above another structure of this formula, one from the Materials Project in space group Pnna. That structure has a formation energy of −0.791 eV per atom and 16.2 Å³ per atom, and is listed with 36 atoms in its primitive cell. On its own mesh of k-points, that structure's gap is 2.1 eV in r²SCAN. The Materials Project or the COD lists a sample in that space group.", "The relaxed crystal is itself among the listed phases, one built by analogy with a form of Ca₃Ga₂N₄.", "No moments survive from a start with parallel spins.", "The band gap is direct, at Γ."]}, "run_times": {"relaxation_and_ground_state": ["The learned potential PET-MAD, first guess at the structure, which DFT may not use (18 atoms): 13 s on 4 vCPUs (AMD EPYC).", "r²SCAN single point (18 atoms, 30 k-points, spin-polarised): 14 s on 4 vCPUs (AMD EPYC).", "r²SCAN single point (18 atoms, 147 k-points): 8 s on 16 vCPUs (AMD EPYC).", "r²SCAN relaxation (18 atoms, 30 k-points, 5 steps): 10 s on 16 vCPUs (AMD EPYC).", "r²SCAN single point with band energies (18 atoms, 30 k-points, bands at 80 k-points): 11 s on 16 vCPUs (AMD EPYC).", "r²SCAN single point with band energies (18 atoms, 30 k-points, bands at 5 k-points): 8 s on 4 vCPUs (AMD EPYC).", "Together these used 10 vCPU-minutes."]}}